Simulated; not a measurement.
{"formula": "CaCuSb", "space_group": "P-6m2", "property": "relaxed structure and formation energy", "method": {"name": "r²SCAN", "program": "dft", "known_error": "On compounds other than oxides and halides in our tests, it missed measured formation enthalpies by 0.06 eV per atom and volumes by 1.6% on average. Its competing phases and elements may have used any of our builds. Put on one zero, their energies agreed within 0.13 meV per atom in nine of ten, but about one magnetic run in fifty ended in another state."}, "notes": ["A learned potential took the relaxation's first steps, and DFT finished it. No distortion of lower symmetry was looked for, except any that an order of spins or orbitals brings, so the crystal may be unstable against one.", "The values with spin–orbit coupling rest on a further run, with no atom moved. All the others leave it out.", "The hull is built from a list of measured and predicted phases of these elements, in the same method. Most of those were relaxed by a learned potential and then loosely by DFT, which in a few left the potential's cell as it was.", "In our tests the cohesive energies of 22 transition metals missed by 0.4 eV per atom on average, and a compound carries its elements' errors in proportion.", "The states at the Fermi level are averaged over about 0.1 eV.", "A label such as Ca1 counts that element's sites, in the structure's order.", "The formation energy is relative to fcc Ca, fcc Cu and rhombohedral Sb."], "caution": "Some of these results are doubtful; see the notes after them.", "values": {"formation_energy_eV_per_atom": -0.773, "energy_above_hull_meV_per_atom": 18, "cohesive_energy_eV_per_atom": 3.61, "band_gap_eV": 0.0, "states_at_fermi_level_per_eV_per_atom": 0.15, "unenhanced_sommerfeld_coefficient_mJ_per_K2_per_mol_of_atoms": 0.35, "density_g_per_cm3": 5.3, "volume_Å3_per_atom": 23.52, "magnetic_order": "none", "formation_energy_with_spin_orbit_eV_per_atom": -0.772, "band_gap_with_spin_orbit_eV": 0.0, "states_at_fermi_level_with_spin_orbit_per_eV_per_atom": 0.15, "dimensions_of_bonding": 3, "is_polar": false, "nearest_neighbours_Å": {"Cu–Sb": 2.55, "Ca–Sb": 3.27, "Ca–Cu": 3.28}, "neighbours": {"Ca1": "6 Cu at 3.28 Å and 6 Sb at 3.33 Å", "Ca2": "6 Sb (3 at 3.27 and 3 at 3.28 Å) and 6 Cu (3 at 3.28 and 3 at 3.33 Å)", "Cu1": "3 Sb at 2.55 Å and 6 Ca at 3.28 Å", "Cu2": "3 Sb at 2.55 Å and 6 Ca (3 at 3.28 and 3 at 3.33 Å)", "Sb1": "3 Cu at 2.55 Å and 6 Ca at 3.28 Å", "Sb2": "3 Cu at 2.55 Å and 6 Ca (3 at 3.27 and 3 at 3.33 Å)"}, "lowest_mixture_of_other_formulas": [{"formula": "CaSb", "space_group": "P-62m", "share_of_atoms": 0.667, "formation_energy_eV_per_atom": -1.098, "structure_is_by_analogy": true}, {"formula": "Cu", "share_of_atoms": 0.333}], "energy_above_that_mixture_meV_per_atom": -41}, "measured": ["Measured on CaCuSb (P63/mmc): volume 23.29 Å³/atom (diffraction)."], "structure": {"cell": {"a": 4.413, "c": 12.551}, "sites": [["Ca", "1a", 0, 0, 0], ["Ca", "2g", 0, 0, 0.3351], ["Cu", "1d", "1/3", "2/3", 0.5], ["Cu", "2i", "2/3", "1/3", 0.1649], ["Sb", "1f", "2/3", "1/3", 0.5], ["Sb", "2h", "1/3", "2/3", 0.1714]], "relaxed_in": "r²SCAN", "before_relaxation": {"source": "a calculated one from the Alexandria database", "space_group": "P-6m2", "cell": {"a": 4.445, "c": 12.586}, "sites": [["Ca", "1a", 0, 0, 0], ["Ca", "2g", 0, 0, 0.335], ["Cu", "1d", "1/3", "2/3", 0.5], ["Cu", "2i", "2/3", "1/3", 0.1634], ["Sb", "1f", "2/3", "1/3", 0.5], ["Sb", "2h", "1/3", "2/3", 0.1718]]}}, "notes_on_the_results": {"notes": ["The crystal lies 18 meV per atom above another structure of this formula, a measured one (COD 1540131) in space group P6_3/mmc. That structure has a formation energy of −0.791 eV per atom and 23.3 Å³ per atom, and is listed with 12 atoms in its primitive cell. On its own mesh of k-points, that structure's gap is zero in r²SCAN.", "No lower state came from starting with parallel spins.", "It has no gap, as the valence and conduction bands overlap, by at least 0.41 eV.", "With spin–orbit coupling it has no gap, as the valence and conduction bands overlap by at least 0.55 eV. Without it there is none, as they overlap by at least 0.41 eV. The two overlaps come from different k-points, so a change in them needn't all be the coupling's."]}, "run_times": {"relaxation_and_ground_state": ["The learned potential PET-MAD, first guess at the structure, which DFT may not use (9 atoms): 13 s on 4 vCPUs (AMD EPYC).", "r²SCAN single point, 5 runs (9 atoms): from 8 s (192 k-points, light settings) to 19 s (484 k-points) on 4 vCPUs (Intel Xeon), summing to 72 s.", "r²SCAN relaxation (9 atoms, 243 k-points, 5 steps): 22 s on 4 vCPUs (Intel Xeon).", "r²SCAN single point with band energies, 2 runs (9 atoms, 324 k-points): 10 s (bands at 120 k-points) and 15 s (bands at 300 k-points) on 16 vCPUs (AMD EPYC).", "r²SCAN single point with band energies (9 atoms, 324 k-points, bands at 16 k-points): 50 s on 4 vCPUs (Intel Xeon).", "r²SCAN single point with density of states (9 atoms, 147 k-points, 1,176-point k-mesh for the density of states): 31 s on 4 vCPUs (Intel Xeon).", "r²SCAN+SOC single point with density of states (9 atoms, 147 k-points, 1,176-point k-mesh for the density of states): 16 s on 16 vCPUs (AMD EPYC).", "r²SCAN+SOC single point with band energies (9 atoms, 147 k-points, bands at 8 k-points): 10 s on 16 vCPUs (AMD EPYC).", "Together these used 26 vCPU-minutes."]}}